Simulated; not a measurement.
{"formula": "Ca8Fe5Al3O20", "space_group": "P1", "property": "band gap", "method": {"name": "HSE06, without phonons or spin–orbit coupling", "program": "dft", "known_error": "In our tests on 44 magnetic insulators of 3d metals, HSE06 missed the measured gap, mostly an edge of absorption, by 0.7 eV on average, and was usually too wide."}, "notes": ["Whether the gap is direct is judged in the zone of the magnetic cell, which is twice as large as the crystal's primitive cell and folds its bands.", "Excitations within a partly filled d shell can absorb light far below this gap.", "The remaining notes are on the crystal's structure and ground state.", "r²SCAN+U can choose the wrong magnetic order, or give one to a crystal that really has none."], "values": {"band_gap_eV": 3.6, "gap_type": "direct", "least_direct_gap_eV": 3.6, "sizes_of_the_largest_moments_within_atomic_spheres_μB": {"Fe": 3.97, "O": 0.18}}, "structure": {"cell": {"a": 5.428, "b": 8.341, "c": 10.579, "alpha": 108.48, "beta": 90.01, "gamma": 108.91}, "sites": [["Ca", "1a", 0, 0, 0], ["Ca", "1a", 0.0006, 0.9999, 0.4967], ["Ca", "1a", 0.2901, 0.5787, 0.1437], ["Ca", "1a", 0.2916, 0.5797, 0.6435], ["Ca", "1a", 0.5425, 0.9992, 0.7483], ["Ca", "1a", 0.5445, 1.0004, 0.2492], ["Ca", "1a", 0.8333, 0.5791, 0.3905], ["Ca", "1a", 0.8347, 0.5789, 0.8957], ["Fe", "1a", 0.231, 0.2893, 0.2971], ["Fe", "1a", 0.2341, 0.2934, 0.799], ["Fe", "1a", 0.6006, 0.2864, 0.5463], ["Fe", "1a", 0.603, 0.2889, 0.048], ["Fe", "1a", 0.917, 0.7891, 0.7001], ["Al", "1a", 0.4168, 0.789, 0.4457], ["Al", "1a", 0.4175, 0.79, 0.9541], ["Al", "1a", 0.9173, 0.7899, 0.1995], ["O", "1a", 0.1749, 0.8104, 0.081], ["O", "1a", 0.1784, 0.8092, 0.328], ["O", "1a", 0.1835, 0.8117, 0.5754], ["O", "1a", 0.19, 0.8136, 0.835], ["O", "1a", 0.225, 0.519, 0.3862], ["O", "1a", 0.2285, 0.521, 0.8941], ["O", "1a", 0.2794, 0.2889, 0.118], ["O", "1a", 0.2795, 0.2896, 0.6185], ["O", "1a", 0.5551, 0.2911, 0.3683], ["O", "1a", 0.5546, 0.2884, 0.8686], ["O", "1a", 0.6064, 0.0571, 0.5207], ["O", "1a", 0.6089, 0.061, 0.0293], ["O", "1a", 0.6453, 0.7665, 0.8233], ["O", "1a", 0.6498, 0.7653, 0.5638], ["O", "1a", 0.6551, 0.7689, 0.3178], ["O", "1a", 0.6605, 0.7703, 0.071], ["O", "1a", 0.8354, 0.5198, 0.139], ["O", "1a", 0.8408, 0.509, 0.6419], ["O", "1a", 0.9937, 0.0694, 0.7802], ["O", "1a", 0.9989, 0.0595, 0.2755]], "relaxed_in": "r²SCAN+U (U = 2.5 eV on Fe)", "starting_structure": "a calculated one from the Materials Project"}, "ground_state": {"method": "r²SCAN+U", "program": "dft", "energy_above_hull_meV_per_atom": 13, "band_gap_eV": 2.47, "magnetic_order": "antiferromagnetic"}, "run_times": {"this_property": ["HSE06 single point with band energies (72 atoms, 8 k-points, bands at 2 k-points, spin-polarised): 2.6 min on 32 vCPUs (AMD EPYC)."]}}